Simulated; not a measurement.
{"formula": "LaY2Bi3", "space_group": "Immm", "property": "electric field gradients and quadrupole couplings", "method": {"name": "r²SCAN+rVV10", "program": "dft", "known_error": "In our tests on 74 crystals, 83 quadrupole couplings of various elements lay typically 10% from the measured ones, and within 25% four times in five, though small ones can be far off."}, "notes": ["The gradients are for atoms at rest. Vzz is the tensor's principal value of largest size. A coupling is the size of eQVzz/h, for the isotope's tabulated quadrupole moment Q (Stone, IAEA, INDC(NDS)-0833, 2021, and for Bi arXiv:2503.19488). A site's number counts its element's sites in the structure's order. The gradients are calculated with harder PAW data than usual, which can change the gradients at elements other than Bi by about a tenth.", "Spin–orbit coupling is left out, which can move the gradients at and beside Bi. In our tests it moved some heavy elements' by next to nothing, and Bi's in Bi₂Se₃ by over half."], "caution": "Some of these results are doubtful; see the notes after them.", "values": {"sites": {"La": {"Vzz_1e21_V_per_m2": -2.29, "asymmetry": 0.25, "isotope": "139La", "quadrupole_coupling_size_MHz": 11.4, "highest_NQR_line_MHz": 2.43}, "Y": {"Vzz_1e21_V_per_m2": 1.12, "asymmetry": 0.07}, "Bi1": {"Vzz_1e21_V_per_m2": -11.2, "asymmetry": 0.09, "Vzz_axis": "along b (towards a neighbouring La)", "isotope": "209Bi", "quadrupole_coupling_size_MHz": 114, "highest_NQR_line_MHz": 19.0}, "Bi2": {"Vzz_1e21_V_per_m2": 8.12, "asymmetry": 0.08, "Vzz_axis": "along b (towards a neighbouring Y)", "isotope": "209Bi", "quadrupole_coupling_size_MHz": 82.9, "highest_NQR_line_MHz": 13.8}}}, "structure": {"cell": {"a": 4.528, "b": 6.426, "c": 13.572}, "sites": [["La", "2a", 0, 0, 0], ["Y", "4i", 0, 0, 0.3352], ["Bi", "2d", 0.5, 0, 0.5], ["Bi", "4j", 0.5, 0, 0.1736]], "relaxed_in": "r²SCAN+rVV10", "starting_structure": "a calculated one from the Alexandria database"}, "ground_state": {"method": "r²SCAN+rVV10", "program": "dft", "energy_above_hull_meV_per_atom": 14, "magnetic_order": "none"}, "notes_on_the_results": {"notes": ["By Löwdin's projections, Bi1's p orbital along the axis of Vzz holds 1.29 electrons, and the two across it 1.33 each on average; Bi2's p orbital along the axis of Vzz holds 1.32 electrons, and the two across it 1.31 each on average. These counts move charge from anions to cations, so they compare only between sites with like neighbours, and to about 0.03 electron. In our tests an imbalance of under 0.2 electron followed the gradient poorly.", "At La and Y, a coarser mesh of k-points may change the gradient by up to a quarter, or by 0.04 × 10²¹ V/m² where it is small.", "The remaining notes are on the crystal's structure and ground state.", "Another structure of this formula, one from OQMD in space group P-3m1, lies 9 meV per atom below the crystal.", "Spin–orbit coupling takes the ground state's density of states at the Fermi level from 0.11 to 0.15 per eV per atom."]}, "run_times": {"this_property": ["r²SCAN+rVV10 single point with electric field gradients, 2 runs (6 atoms, 800 eV cutoff): 23 s (960 k-points) and 38 s (1,944 k-points) on 16 vCPUs (AMD EPYC).", "r²SCAN+rVV10 single point (6 atoms, 480 k-points): 25 s on 4 vCPUs (AMD EPYC).", "Together these used 18 vCPU-minutes."]}}